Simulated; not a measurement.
{"formula": "CuHg(SeO3)2", "space_group": "P2_1/c", "property": "relaxed structure and ground state", "method": {"name": "PBE+D3", "program": "dft", "in_general": "The crystal is relaxed with density functional theory in a plane-wave PAW code, using PBE+D3, with spin. That is PBE, a GGA functional, with the D3(BJ) correction for dispersion forces. DFT starts from a learned potential's guess (PET-MAD or PET-OMat) where that lies near the starting structure, and from the starting structure too where the guess goes far. A few collinear magnetic orders are tried wherever a moment survives, and the relaxation keeps the starting symmetry unless such an order lowers it. All this is at 0 K, for perfectly ordered crystals, without zero-point energy, spin–orbit coupling or a Hubbard U."}, "values": {"volume_Å3_per_atom": 14.92, "density_g_per_cm3": 5.76, "formation_energy_eV_per_atom": -0.655, "band_gap_eV": 0.91, "least_direct_gap_eV": 0.91, "magnetic_order": "antiferromagnetic", "net_spin_moment_μB_per_formula_unit": 0.0, "largest_atomic_spin_moment_μB": 0.6}, "structure": {"cell": {"a": 7.634, "b": 10.541, "c": 7.442, "beta": 94.54}, "sites": [["Cu", "4e", 0.1851, 0.0859, 0.4848], ["Hg", "4e", 0.2392, 0.0583, 0.0152], ["Se", "4e", 0.0686, 0.7208, 0.741], ["Se", "4e", 0.4478, 0.6086, 0.1854], ["O", "4e", 0.0395, 0.6207, 0.9191], ["O", "4e", 0.0509, 0.6162, 0.5594], ["O", "4e", 0.1382, 0.2106, 0.2893], ["O", "4e", 0.2878, 0.0079, 0.7085], ["O", "4e", 0.3682, 0.0147, 0.3442], ["O", "4e", 0.4943, 0.6447, 0.4094]], "relaxed_in": "PBE+D3", "starting_structure": "a measured one from the Crystallography Open Database", "before_relaxation": {"space_group": "P2_1/c", "cell": {"a": 7.583, "b": 10.367, "c": 7.413, "beta": 95.01}, "sites": [["Cu", "4e", 0.1831, 0.082, 0.4806], ["Hg", "4e", 0.2398, 0.055, 0.0091], ["Se", "4e", 0.0682, 0.7185, 0.7444], ["Se", "4e", 0.4515, 0.6086, 0.1905], ["O", "4e", 0.0391, 0.6163, 0.9184], ["O", "4e", 0.0493, 0.6152, 0.5646], ["O", "4e", 0.1355, 0.2121, 0.2869], ["O", "4e", 0.293, 0.0078, 0.7077], ["O", "4e", 0.3685, 0.0153, 0.3411], ["O", "4e", 0.4971, 0.6423, 0.4134]]}}, "measured": ["Measured at an unlisted temperature: a = 7.583 Å, b = 10.367 Å, c = 7.413 Å and β = 95.01° (Cao et al., Dalton Transactions, 2015; COD 7035128). The relaxed volume is 2.8% larger. In the measured cell, the relaxed fractional coordinates put every atom within 0.06 Å of its measured place."], "notes_on_the_results": {"notes": ["Relaxed CuHg(SeO₃)₂: space group P2_1/c, 40 atoms in the primitive cell, 14.92 Å³ per atom, 5.76 g/cm³", "Neighbours: Cu has 5 O (4 at 1.94 to 1.97 and 1 at 2.48 Å). Hg has 6 O at 2.26 to 2.75 Å [2 more O at 3.03 to 3.04 Å]. Se1 and Se2 have 3 O at 1.72 to 1.75 Å [SeO₃ trigonal pyramid]. O1 has 1 Se at 1.72 Å and 2 Cu at 1.94 and 2.48 Å. O2 has 1 Se at 1.74 Å and 2 Hg at 2.32 and 2.37 Å. O3 and O5 have 1 Se at 1.73 to 1.75 Å, 1 Cu at 1.96 to 1.97 Å (Se–O–Cu 118 to 119°) and 1 Hg at 2.61 to 2.75 Å. O4 has 1 Se at 1.75 Å, 1 Cu at 1.96 Å (Se–O–Cu 116°) and 1 Hg at 2.40 Å. O6 has 1 Se at 1.72 Å and 1 Hg at 2.26 Å (Se–O–Hg 105°). The shortest Cu–Cu distance is 3.38 Å, Cu–Hg 3.56 Å and Hg–Hg 3.84 Å.", "Formation energy: −0.655 eV per atom, from fcc Cu (space group Fm-3m), bcc Hg (space group Im-3m; PBE+D3 puts this form 10 meV per atom lower than α-Hg), trigonal Se (space group P3_121) and O₂ molecules.", "Magnetism: antiferromagnetic, with no net moment. Spins are parallel out to 5.08 Å, and opposed in all of the Cu–Cu pairs at 5.13 Å and in none at 6.81 Å. The spins form (100) layers 2.8 to 4.8 Å apart, two up and two down. The moments within atomic spheres, whose radii are about 0.4 of each atom's shortest bond and so grow with it, are Cu ±0.60, O1 ±0.08, O3 ±0.08, O4 ±0.06, O5 ±0.08 μB.", "This is the lowest state found from 14 collinear starts. On the structure relaxed from parallel spins, rougher runs with fewer k-points give the states these energies in meV per Cu, by the share of Cu–Cu pairs that are opposed: this order (none at 3.38 Å, none at 5.08 Å and all at 5.13 Å), −3.3; all at 3.38 Å, none at 5.08 Å and all at 5.13 Å, −1.8; none at 3.38 Å, half at 5.08 Å and all at 5.13 Å, −1.3; all at 3.38 Å, half at 5.08 Å and all at 5.13 Å, −0.5; parallel, 0. With the full k-points, and relaxed only where that promised a gain, this state lies 3.3 meV per Cu below parallel spins. Relaxing this order promised next to no gain, so its structure is the one to which the parallel start relaxed. The list leaves out further states, from −0.2 up.", "Band gap (PBE+D3): 0.91 eV, direct. That is in the zone of the magnetic cell, which is twice as large as the crystal's primitive cell and folds its bands."]}, "run_times": {"this_calculation": ["The learned potential PET-MAD, first guess at the structure, which DFT may not use (40 atoms): 31 s on 4 vCPUs (AMD EPYC).", "PBE+D3 single point, 2 runs (40 atoms): 31 s (24 k-points, light settings) and 56 s (16 k-points, spin-polarised) on 4 vCPUs.", "PBE+D3 single point, 18 runs (spin-polarised): from 9 s (40 atoms, 24 k-points, light settings) to 61 s (80 atoms, 36 k-points) on 16 vCPUs, summing to 8.9 min.", "PBE+D3 relaxation (40 atoms, 36 k-points, spin-polarised, 8 steps): 45 s on 16 vCPUs (AMD EPYC).", "PBE+D3 single point with band energies, 2 runs (80 atoms, 36 k-points, spin-polarised): 2.0 min (bands at 23 k-points) and 3.2 min (bands at 89 k-points) on 16 vCPUs.", "s-dftd3, D3 dispersion energies at several volumes (40 atoms): 1 s on 4 vCPUs (Intel Xeon).", "Together these used 4.1 vCPU-hours."]}}